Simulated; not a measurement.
{"formula": "Bi2(SeO3)3", "space_group": "P2_1/c", "property": "point defect", "of": {"defect": "interstitial O"}, "method": {"name": "HSE06 supercell at one k-point, with the atoms held where r²SCAN left them after a search in PBEsol, and corrected for its size", "program": "VASP 6.6.1, with our DFT code for the band gap and the permittivities, and pydefect 0.10.1 for the correction", "known_error": "This sort of defect wasn't checked systematically, but donors' levels deeper than 0.1 eV were 0.3 eV from measured ones on average, and anion vacancies' 0.5 eV."}, "notes": ["Charges from 0 to −2 were calculated, in a supercell of 112 atoms whose images lie 9.5 Å apart. There, at one mean-value k-point, away from Γ, VASP relaxed nine defect structures with PBEsol, and then, with r²SCAN, the best at each charge that the defect held. A relaxation stops, often at its first step in the second functional, once it is predicted to gain under 4 meV more in the first or 8 meV in the second, and that gain is counted. One that runs out of steps may have up to 50 meV left. The size correction (after Kumagai and Oba) uses a static permittivity of 15 to 26 by axis.", "Only its likeliest places were calculated, so a lower one may have been missed. Only the nearest neighbours are listed, so longer bonds may be left out.", "In such a compound of Bi, HSE06's gap may be too wide as well as too narrow, and the levels' depths err with it.", "The remaining notes are on the crystal's structure and ground state.", "With spin–orbit coupling a gap in r²SCAN is usually too narrow, so it needn't be nearer the real one than the gap without."], "caution": "Some of these results are doubtful; see the notes after them.", "values": {"host_band_gap_eV": 4.78, "stable_charges": [0, -2], "further_charges_may_be_stable": true, "transition_levels": [{"charges": "0/-2", "above_valence_band_eV": 2.8, "below_conduction_band_eV": 1.98}]}, "structure": {"cell": {"a": 13.543, "b": 4.735, "c": 15.402, "beta": 117.67}, "sites": [["Bi", "4e", 0.1534, 0.1377, 0.3439], ["Bi", "4e", 0.3313, 0.1332, 0.6887], ["Se", "4e", 0.0682, 0.7165, 0.1234], ["Se", "4e", 0.3293, 0.6224, 0.5185], ["Se", "4e", 0.4286, 0.5934, 0.8673], ["O", "4e", 0.0452, 0.6505, 0.7181], ["O", "4e", 0.057, 0.0506, 0.4326], ["O", "4e", 0.1567, 0.0551, 0.6827], ["O", "4e", 0.2131, 0.7039, 0.4109], ["O", "4e", 0.288, 0.6789, 0.6061], ["O", "4e", 0.2976, 0.0359, 0.293], ["O", "4e", 0.3179, 0.2377, 0.0102], ["O", "4e", 0.4127, 0.5573, 0.3395], ["O", "4e", 0.4892, 0.0337, 0.3003]], "relaxed_in": "r²SCAN", "starting_structure": "a measured one from the Crystallography Open Database"}, "ground_state": {"method": "r²SCAN", "program": "our DFT code", "energy_above_hull_meV_per_atom": 0, "magnetic_order": "none"}, "notes_on_the_results": {"notes": ["VASP then ran HSE06 on three of the defect's structures and on the perfect cell, with the atoms held. Those are the states that were stable in r²SCAN or might become so, and the hybrid hasn't tested any other charge. The valence-band top is the perfect cell's highest level, moved by r²SCAN's step from its k-point to the true top, and the gap of 4.8 eV is HSE06's by our DFT code. These values leave out spin–orbit coupling, which narrows the ground state's gap by 0.72 eV.", "As the Fermi level rises through the gap, the defect's charge goes from 0 to −2. (0/−2) lies 2.80 eV above the valence-band top and 1.98 eV below the conduction-band bottom. It takes more than one electron at once (negative U), and there the charge −1 lies 0.94 eV higher. No positive state was found to be stable in the gap.", "Counting from the valence-band top, the study from r²SCAN's energies, in the same gap, has (0/−2) at 2.68 eV.", "At a charge of −2, it has 1 Se at 1.77 Å and 1 Bi at 2.35 Å, and one O atom has moved 1.1 Å away from it. At a charge of 0, it has 1 Se at 1.61 Å.", "At a charge of −2, HSE06 leaves a force of 1.1 eV/Å, net of any in the perfect cell, on an atom, so that state might gain up to some tenths of an eV by relaxing.", "No run was made at a positive charge, since the search stops where PBEsol shows no level of the defect's own for more holes, so such a state isn't ruled out. Not every starting structure settled in the search for a distortion that traps a hole at a charge of −2, so a lower state at a charge of −1 may have been missed.", "The remaining notes are on the crystal's structure and ground state.", "The ground state's band edges weren't searched for again with spin–orbit coupling, so its gap with that may be too wide.", "Without spin–orbit coupling, a wide gap in r²SCAN of an oxide of Bi is typically within about 10% of the measured edge of absorption."]}, "run_times": {"this_property": ["Our DFT code, HSE06 single point with band energies (56 atoms, 8 k-points, bands at 5 k-points): 7.0 min on 32 vCPUs (AMD EPYC).", "Our DFT code, r²SCAN single point with band energies (56 atoms, 30 k-points, bands at 4 k-points): 17 s on 16 vCPUs (AMD EPYC).", "Our DFT code, r²SCAN DFPT Γ-point phonons, permittivity and Born charges with their ground state (56 atoms, 15 k-points, further k-points of its own for the field's response): 7.0 min on 16 vCPUs (AMD EPYC).", "pydefect, finite-size charge corrections, 18 runs: 2 to 9 s each on 4 vCPUs (AMD EPYC), summing to 67 s.", "Its runs, timed or not, include those on the perfect crystal, and the semilocal search for the defect's structures."]}}